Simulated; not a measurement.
{"material": "Al0.67Sc0.33N with Ga on 8.33% of the cation sites, as a (0001) film at -3% biaxial strain", "series": ["Al0.67Sc0.33N with 4 X on cation sites, in a cell of 48 formula units, as a film at -3% strain: the element X changes", "Al0.67Sc0.33N with 4 Ga on cation sites, in a cell of 48 formula units, as a film: the strain changes", "Al0.67Sc0.33N with n Ga on cation sites, in a cell of 48 formula units, as a film at -3% strain: the number n changes"], "method": "Plane-wave PAW DFT in our DFT code, with static nuclei, in a neutral periodic cell of 48 formula units, Al28Sc16Ga4N48. Structures were searched with the learned potential PET-MAD, which also proposed the steps, and relaxed on r²SCAN+rVV10's forces at the k-point (¼, ¼, ¼). Values in r²SCAN, PBEsol and LDA are each relaxed again in that functional, on its own lattice, and HSE06's are single points on the r²SCAN+rVV10 structures. Energies, gaps and charges are taken on four k-points that include Γ, after a search for lower electronic states, which also tries spin in the main method, and in the others if the gap is narrow. A gap is between the last filled and the first empty level there, a defect's included. The smooth cutoff is centred at 570 eV, or 510 eV in HSE06. The film is a bulk cell with no surfaces, whose plane is held at this strain from the same composition's stress-free wurtzite phase (positive is tensile). Its height is free. The cations are in one fixed quasi-random arrangement. Coordinations are Hoppe's effective ones, with their weighted bond lengths. The layered structure is the wurtzite's own cell, relaxed with each column's mean buckling held at zero, so it needn't be a minimum. Two cells' levels are lined up by the mean electrostatic potential at their N atoms. There is no vibrational, surface or interface energy.", "known_errors": ["The checks against measurements give mean differences, for r²SCAN+rVV10 unless another method is named. Our marks were set beforehand. A value's is in brackets, and changes between compositions or stresses have to be within 50% of their size, with 80% going the right way.", "The lattice constant a, against AlScN and GaScN films: 0.8% off on 13 values (mark 1%); the changes are 31% off; 9 of 9 go the right way. This met our marks.", "The ratio c/a, against AlScN, AlBN, GaScN and ZnMgO films: 0.9% off on 20 values (mark 1.5%); the changes are 33% off; 12 of 12 go the right way. This met our marks.", "The HSE06 gap, against AlScN, AlBN, AlYN and ZnMgO films: 12% off on 13 values (mark 10%); the changes are 39% off; 7 of 8 go the right way. This missed our marks.", "The dopant's share past which rock salt is lower than wurtzite, against where it first appears in films: 33% off on 4 values (mark 25%). This missed our marks. It's 49% against 35 to 40% in AlScN, 37% against 58% in ZnMgO, and 19% against 30% in AlCrN.", "Other dopants weren't checked, nor the effects of vacancies or strain.", "VASP's r²SCAN+rVV10 differs by 1% on 7 energies (of 339 meV per formula unit on average).", "In undoped crystals, on 33 energies (of 350 meV per formula unit on average), the differences from the RPA are 3% for r²SCAN+rVV10, 5% for r²SCAN, 9% for PBEsol, 6% for LDA and 4% for HSE06.", "A doped cell's stress-free phases are searched twice, the second time harder. So a lower form may remain.", "Another quasi-random arrangement of the dopants changed 36 energies between phases by 5% on average, and 27 meV per formula unit at most."], "energy_over_the_wurtzite_phase_meV_per_formula_unit": {"layered hexagonal (held flat)": {"r²SCAN+rVV10": 479.4, "r²SCAN": 485.9, "PBEsol": 434.5, "LDA": 434.1, "HSE06": 475.9, "methods_agree_on_the_sign": "yes"}}, "lowest_of_these": {"r²SCAN+rVV10": "wurtzite", "r²SCAN": "wurtzite", "PBEsol": "wurtzite", "LDA": "wurtzite", "HSE06": "wurtzite"}, "changes": {"from": "Al0.67Sc0.33N with Ga on 8.33% of the cation sites, as a (0001) film at 0% biaxial strain", "the layered hexagonal (held flat) phase's energy over the wurtzite phase's, in meV per formula unit": {"r²SCAN+rVV10": 234.6, "r²SCAN": 229.9, "PBEsol": 228.8, "LDA": 235.3, "HSE06": 230.7, "methods_agree_on_the_sign": "yes"}, "the wurtzite phase's gap, in eV": {"r²SCAN+rVV10": 0.2, "r²SCAN": 0.17, "PBEsol": 0.26, "LDA": 0.29, "HSE06": 0.24, "methods_agree_on_the_sign": "yes"}, "the wurtzite phase's last filled and first empty levels, in eV": {"HSE06": [-0.2, 0.03]}}, "phases": {"wurtzite": {"search": "PET-MAD relaxed 17 starts, of which 17 kept this phase, and r²SCAN+rVV10 refined 1.", "r²SCAN+rVV10": {"a_A": 3.168, "c_A": 5.19, "c_over_a": 1.638, "mean_u": 0.379, "least_and_most_buckling_of_a_column_A": [0.46, 0.73], "volume_per_cation_site_A3": 22.56, "by_element": {"Al": {"coordination": 4.0, "bond_A": 1.886, "bader_charge_e": 2.5}, "Sc": {"coordination": 4.0, "bond_A": 2.05, "bader_charge_e": 1.87}, "Ga": {"coordination": 4.0, "bond_A": 1.938, "bader_charge_e": 1.64}, "N": {"coordination": 3.8, "bond_A": 1.929, "bader_charge_e": -2.21}}, "mean_stress_in_the_plane_GPa": -10.0}, "r²SCAN": {"a_A": 3.17, "c_A": 5.202}, "PBEsol": {"a_A": 3.173, "c_A": 5.188}, "LDA": {"a_A": 3.15, "c_A": 5.138}, "gap_eV": {"r²SCAN+rVV10": 3.91, "r²SCAN": 3.93, "PBEsol": 3.48, "LDA": 3.46, "HSE06": 4.82}}, "layered hexagonal (held flat)": {"r²SCAN+rVV10": {"a_A": 3.168, "c_A": 4.722, "c_over_a": 1.49, "mean_u": 0.5, "least_and_most_buckling_of_a_column_A": [0.0, 0.0], "volume_per_cation_site_A3": 20.52, "by_element": {"Al": {"coordination": 3.2, "bond_A": 1.785, "bader_charge_e": 2.51}, "Sc": {"coordination": 3.9, "bond_A": 1.989, "bader_charge_e": 1.84}, "Ga": {"coordination": 3.0, "bond_A": 1.8, "bader_charge_e": 1.66}, "N": {"coordination": 3.1, "bond_A": 1.831, "bader_charge_e": -2.22}}, "mean_stress_in_the_plane_GPa": -45.4}, "r²SCAN": {"a_A": 3.17, "c_A": 4.773}, "PBEsol": {"a_A": 3.173, "c_A": 4.661}, "LDA": {"a_A": 3.15, "c_A": 4.57}, "gap_eV": {"r²SCAN+rVV10": 2.12, "r²SCAN": 2.22, "PBEsol": 1.58, "LDA": 1.45, "HSE06": 2.88}, "last_filled_and_first_empty_levels'_shifts_from_the_wurtzite_phase_eV": {"HSE06": [1.41, -0.53]}}}, "r²SCAN+rVV10_structure_of_the_wurtzite_phase": {"cell_A": [[9.504, 0.0, 0.0], [0.0, 10.974, 0.0], [0.0, 0.0, 10.381]], "fractional_positions": {"Al": "0.9986 0.0085 0.9980; 0.1658 0.2439 0.0008; 0.9974 0.1606 0.2481; 0.9941 0.0065 0.5015; 0.1557 0.2522 0.4999; 0.9954 0.1667 0.7501; 0.1589 0.9253 0.2557; 0.9924 0.4965 0.5086; 0.9943 0.6692 0.7445; 0.1600 0.9204 0.7490; 0.3326 0.1683 0.2587; 0.5050 0.4095 0.2560; 0.5093 0.2495 0.4948; 0.3359 0.4956 0.0075; 0.5011 0.7485 0.9962; 0.5082 0.9206 0.2571; 0.5112 0.7514 0.5042; 0.5050 0.9138 0.7430; 0.8325 0.2444 0.9961; 0.6701 0.1618 0.2577; 0.6738 0.9986 0.5009; 0.8332 0.2477 0.5028; 0.6722 0.1622 0.7431; 0.8366 0.9220 0.2567; 0.6748 0.5012 0.5041; 0.8308 0.7525 0.5058; 0.6718 0.6703 0.7449; 0.8376 0.9206 0.7444", "Sc": "0.1619 0.4101 0.2464; 0.9967 0.4950 0.9884; 0.1561 0.7547 0.0018; 0.1620 0.7538 0.4974; 0.3334 0.9961 0.0079; 0.5037 0.2521 0.0074; 0.3369 0.0015 0.4867; 0.3314 0.1635 0.7420; 0.5074 0.4147 0.7466; 0.3385 0.6717 0.2396; 0.3353 0.4962 0.4933; 0.3351 0.6702 0.7564; 0.6689 0.9990 0.9974; 0.8302 0.4111 0.2525; 0.8292 0.7539 0.9941; 0.6672 0.6705 0.2536", "Ga": "0.1634 0.4130 0.7528; 0.9945 0.6718 0.2601; 0.8317 0.4124 0.7475; 0.6620 0.5007 0.9983", "N": "0.9976 0.0010 0.1852; 0.1648 0.2314 0.1843; 0.9947 0.1677 0.4345; 0.1482 0.4139 0.4443; 0.9994 0.0053 0.6853; 0.1495 0.2504 0.6823; 0.9997 0.1712 0.9359; 0.1805 0.4064 0.9455; 0.9953 0.5114 0.1853; 0.1568 0.7629 0.2041; 0.9838 0.6582 0.4480; 0.1491 0.9288 0.4344; 0.9986 0.5031 0.6941; 0.1544 0.7568 0.6987; 0.9943 0.6653 0.9226; 0.1550 0.9285 0.9316; 0.3359 0.0006 0.2183; 0.5032 0.2436 0.2093; 0.3305 0.1870 0.4427; 0.5208 0.4123 0.4388; 0.3328 0.9837 0.6885; 0.5141 0.2402 0.6764; 0.3282 0.1681 0.9415; 0.4943 0.4236 0.9426; 0.3453 0.4881 0.1924; 0.5070 0.7699 0.1752; 0.3489 0.6759 0.4408; 0.5205 0.9101 0.4379; 0.3261 0.4966 0.6897; 0.5138 0.7533 0.6843; 0.3365 0.6607 0.9625; 0.4997 0.9044 0.9244; 0.6703 0.0014 0.2012; 0.8324 0.2349 0.1812; 0.6722 0.1626 0.4411; 0.8329 0.4122 0.4540; 0.6702 0.9984 0.6866; 0.8340 0.2442 0.6858; 0.6742 0.1697 0.9248; 0.8186 0.4046 0.9366; 0.6558 0.4952 0.1856; 0.8392 0.7633 0.1942; 0.6713 0.6656 0.4526; 0.8369 0.9169 0.4429; 0.6785 0.5102 0.6843; 0.8341 0.7557 0.6904; 0.6546 0.6637 0.9284; 0.8465 0.9269 0.9256"}}, "run_times": ["one phase's search with PET-MAD, and its r²SCAN+rVV10 relaxations in our DFT code, 2 runs (96 atoms): 180 to 212 s each on 8 vCPUs (AMD EPYC).", "one phase's r²SCAN+rVV10 relaxations in our DFT code as a clamped film, with starts and steps from PET-MAD (96 atoms): 89 s on 8 vCPUs (AMD EPYC).", "one route's r²SCAN+rVV10 relaxations and elastic bands in our DFT code, with starts and steps from PET-MAD (96 atoms): 546 s on 8 vCPUs (AMD EPYC).", "r²SCAN+rVV10 single points in our DFT code, with a search for lower electronic states and Bader charges (96 atoms): 608 s on 8 vCPUs (AMD EPYC).", "the phases, bands and saddle relaxed again in r²SCAN, in our DFT code, with steps from PET-MAD (96 atoms): 545 s on 8 vCPUs (AMD EPYC).", "r²SCAN single points in our DFT code, with a search for lower electronic states (96 atoms): 183 s on 8 vCPUs (AMD EPYC).", "the phases, bands and saddle relaxed again in PBEsol, in our DFT code, with steps from PET-MAD (96 atoms): 1,257 s on 8 vCPUs (Intel Xeon).", "PBEsol single points in our DFT code, with a search for lower electronic states (96 atoms): 144 s on 8 vCPUs (Intel Xeon).", "the phases, bands and saddle relaxed again in LDA, in our DFT code, with steps from PET-MAD (96 atoms): 654 s on 8 vCPUs (AMD EPYC).", "LDA single points in our DFT code, with a search for lower electronic states (96 atoms): 45 s on 8 vCPUs (AMD EPYC).", "HSE06 single points in our DFT code, with a search for lower electronic states (96 atoms): 27 s on one H100."]}